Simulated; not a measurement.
{"formula": "FeCo2Pt5", "space_group": "Pbam", "property": "band gap", "method": {"name": "HSE06, without phonons or spin–orbit coupling", "program": "dft", "known_error": "In our tests HSE06 closed several narrow gaps, of up to 0.3 eV, and an optical one of 0.75 eV. A zero can also be false where the real crystal has a lower symmetry."}, "notes": ["The remaining notes are on the crystal's structure and ground state.", "r²SCAN puts the magnetic metals Cr, Fe and Co too low in energy beside many of their compounds, so one that has been made can seem unstable, most of all where that element is among its competing phases.", "r²SCAN can give a metal moments that are too large, or that the real one lacks, and can choose the wrong order."], "caution": "The crystal's structure or ground state is in some doubt; see the notes after the results.", "values": {"band_gap_eV": 0.0}, "structure": {"cell": {"a": 5.429, "b": 10.887, "c": 3.818}, "sites": [["Fe", "2a", 0, 0, 0], ["Co", "4h", 0.2486, 0.3752, 0.5], ["Pt", "2c", 0, 0.5, 0], ["Pt", "4g", 0.0142, 0.7571, 0], ["Pt", "4h", 0.2406, 0.1187, 0.5]], "relaxed_in": "r²SCAN", "starting_structure": "a calculated one from the Alexandria database"}, "ground_state": {"method": "r²SCAN", "program": "dft", "energy_above_hull_meV_per_atom": 28, "band_gap_eV": 0.0, "band_gap_with_spin_orbit_eV": 0.0, "magnetic_order": "ferromagnetic", "kind_of_order_is_decided_in_this_method": false}, "notes_on_the_results": {"notes": ["Neither spin has a gap at the Fermi level in HSE06.", "The remaining notes are on the crystal's structure and ground state.", "The magnetic order is undecided, since the lowest states are too close to rank with confidence."]}, "run_times": {"this_property": ["HSE06 single point with band energies (16 atoms, 64 k-points, bands at 7 k-points, spin-polarised): 3.0 min on 16 vCPUs (Intel Xeon).", "HSE06 single point (16 atoms, 64 k-points, spin-polarised): 2.2 min on 16 vCPUs (Intel Xeon).", "Together these used 83 vCPU-minutes."]}}